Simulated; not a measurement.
{"formula": "PbMgNpO6", "space_group": "P-31c", "property": "Bader charges", "method": {"name": "r²SCAN, with Bader's analysis of the density", "program": "our DFT code", "known_error": "In our tests on over 100 crystals, our DFT code's and VASP's mean charges of an element differed by 0.01 e in the median, and by about 0.3 e at most, in perchlorates, where our DFT code's match a calculation with all the electrons."}, "notes": ["A Bader charge is not an oxidation state: in a salt it's usually smaller, and in an alloy it also counts how the atoms share the space.", "Our own script averages the atoms' charges, and gives any maximum of the density on a bond between two like atoms of a non-metal or metalloid to those atoms.", "The values leave out spin–orbit coupling.", "The remaining notes are on the crystal's structure and ground state.", "A partly filled 5f shell has several states in r²SCAN, and a calculation can end in one that is up to 0.1 eV per atom above the lowest, with another gap and another ranking of the magnetic orders.", "The ground state's moments on neptunium are the spins alone, without the orbital moments that spin–orbit coupling brings. The real moments on neptunium, and their order, may be quite different, or they may vanish.", "r²SCAN puts the filled 5f levels of neptunium too high and the empty ones too low, so the real gap may be much wider than r²SCAN's, as it was by 1.5 to 2 eV in our tests of three dioxides.", "r²SCAN can choose the wrong magnetic order, or give one to a crystal that really has none."], "caution": "The crystal's structure or ground state is in some doubt; see the notes after the results.", "values": {"mean_charges_e": {"Pb": 2.21, "Mg": 1.76, "Np": 2.81, "O": -1.13}, "mean_basin_volumes_Å3": {"Pb": 14.2, "Mg": 4.6, "Np": 13.9, "O": 13.7}}, "structure": {"cell": {"a": 5.343, "c": 9.314}, "sites": [["Pb", "2b", 0, 0, 0], ["Mg", "2c", "1/3", "2/3", 0.25], ["Np", "2d", "2/3", "1/3", 0.25], ["O", "12i", 0.0043, 0.3435, 0.6324]], "relaxed_in": "r²SCAN", "starting_structure": "a calculated one from the Alexandria database"}, "ground_state": {"method": "r²SCAN", "program": "our DFT code", "energy_above_hull_meV_per_atom": 66, "magnetic_order": "antiferromagnetic", "kind_of_order_is_decided_in_this_method": false}, "notes_on_the_results": {"notes": ["The remaining notes are on the crystal's structure and ground state.", "The magnetic order is undecided, since the lowest states are too close to rank with confidence."]}, "run_times": {"this_property": ["Our DFT code, r²SCAN single point with Bader charges (18 atoms, 196 k-points, spin-polarised): 57 s on 16 vCPUs (Intel Xeon)."]}}